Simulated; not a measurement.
{"subject": "2H-WSe₂ with Si on 2.08% of the Se sites (6.7×10²⁰ cm⁻³)", "series": ["Dopants on 2.08% of the Se sites of 2H-WSe₂ (6.7×10²⁰ cm⁻³)", "Si on Se in 2H-WSe₂"], "host": {"name": "2H-WSe₂", "space_group": "P6_3/mmc", "conventional_vectors_ang": {"a": [3.3, 0.0, 0.0], "b": [-1.65, 2.858, 0.0], "c": [0.0, 0.0, 13.151]}, "about": "Its lattice was relaxed beforehand in our DFT code, with r²SCAN+rVV10. It's the bulk layered crystal, and not a monolayer. Where the cell has several layers, only one holds a dopant.", "conduction_edge_at": "0.54 of the way from Γ to K", "valence_edge_at": "Γ"}, "cell": {"about": "One neutral dopant in a periodic cell with the undoped lattice, so the dopants form an ordered array, all of them substitutional, with no pairs, clusters or compensating defects. It doesn't show whether so much can be dissolved, or how much of it would be active in a real sample. In particular, one neutral dopant can't form a negative DX centre by taking another's electron.", "formula": "W24Se47Si", "nearest_dopants_apart_ang": 11.4, "vectors_ang": [[-9.9, -5.716, 0.0], [-9.9, 5.716, 0.0], [0.0, 0.0, -13.151]]}, "structure": {"method": "r²SCAN+rVV10 in VASP 6.6.1 (our patched build), on a k-mesh of 3×3×3, through Γ, with our own optimiser. PBEsol first relaxed 6 starts with no symmetry in a cell of 72 atoms: the dopant on its site, with its neighbours moved out or in, with a bond broken in either of two ways, and shaken. r²SCAN+rVV10 then relaxed the lowest few there, each with the symmetry that it nearly had, and the best once more with no symmetry and a bond stretched. A form with less symmetry is taken only if it's lower by about 0.03 eV. In r²SCAN+rVV10, a dopant whose valence differs from the replaced atom's began with a moment, and unless one is given lost it, or was lower without it. A hybrid's own relaxation, which wasn't run, might trap a carrier that this leaves free.", "site": "Se site, beside 3 W", "point_group": "3m", "keeps_the_site's_symmetry": true, "dopant's_move_ang": 0.4, "bonds_ang": ["W 2.399", "W 2.399", "W 2.399", "Se 2.819"], "the_replaced_atom's_bonds_ang": ["W 2.533", "W 2.533", "W 2.533"], "atoms_near_the_dopant_ang": ["Si 0.000 0.000 0.000", "W -1.765 -1.019 1.265", "W 0.000 2.038 1.265", "W 1.765 -1.019 1.265", "Se 0.000 0.000 2.819", "Se -3.319 0.008 -0.424", "Se 1.652 -2.879 -0.424", "Se -1.653 -2.879 -0.424", "Se 1.667 2.870 -0.424", "Se -1.667 2.870 -0.424", "Se 3.319 0.008 -0.424", "W 0.000 -3.807 1.259", "W 3.297 1.903 1.259", "W -3.297 1.903 1.259", "Se -1.643 -0.949 -3.630", "Se 0.000 1.897 -3.630", "Se 1.643 -0.948 -3.630"]}, "lattice_strain": {"method": "r²SCAN+rVV10 in VASP 6.6.1 (our patched build): the doped cell's stress, less the undoped cell's and corrected for the plane waves' cutoff and the forces left on its atoms, over the host's stiffness. This is the strain that would free the cell, to first order, averaged over the dopant's orientations. It includes the free carriers' own effect. The bands below are at the undoped lattice, and the gap's further change is the undoped host's under this strain, in r²SCAN+rVV10.", "known_error": "Against measured lattices, for 17 dopants in Si, Ge, diamond, GaAs, GaSb and two oxides, the median error in the strain over the dopants' density was 0.25 Å³, or 9%, with every sign right, which passed our check. In those oxides, Nb's in SrTiO₃ was 1% too large, and Sn's in In₂O₃ 37% too small. It has no layered host.", "mean_linear_strain_percent": 0.027, "by_axis_percent": {"across c": 0.277, "along c": -0.474}, "linear_strain_over_the_dopants'_density_ang3": 0.4, "gap's_further_change_eV": -0.025}, "bands": {"method": "Each method is a self-consistent run in VASP 6.6.1 (our patched build) on the structure above, with a Gaussian smearing of 0.08 eV and no spin–orbit coupling. Our own script unfolds its orbitals by projecting them on the host's Bloch states. A doped cell's band edge is where most of the weight of the host's edge state has gone, so the dopant's own states may lie in the gap beyond it. Where the dopant splits degenerate states, an edge or valley is the mean of those that fold onto one k-point of the cell. Changes are from the same cell with no dopant, and an edge's own shift is against the mean potential at the cores of the host's atoms beyond the dopant's neighbours. A share on an atom is that of the weight within all the atoms' spheres. Carriers count as free where over half of their orbital (or 35%, if that gives a whole number of them) lies on the host's few states nearest the edge, or nearly all on its nearest dozen, and the edge itself holds some. Two filled orbitals that share one such state evenly count as one. The plane waves reach 330 eV, with the PAW files Se_GW, Si_GW and W_sv. Levels are from the doped cell's valence edge, and their ranges are over the k-points that were run. The dopant's own are the states with over a quarter of their weight on it, within the energies that were looked at.", "known_error": "Which of a dopant's carriers are bound, and its own levels, weren't checked against measurements, and one dopant in a cell can't be a mixture of charge states. Mo on 6.25% of In₂O₃'s In sites has no free electrons here in HSE06, though measured Mo-doped films have 2 to 5×10²⁰ cm⁻³. In our tests on F in ZnO and Al in Si, a cutoff of 620 eV with finer grids moved the meta-GGAs' change of gap, Fermi level and mass by at most 1%. For Al in 54 atoms of Si, a finer k-mesh moved HSE06's by 3%, 1% and under 1%. The array's shape matters. For 147 dopants in two shapes of cell, scaled to one concentration, r²SCAN's change of gap differed by a median of 0.012 eV (28% of it), and for one in ten by over 0.04 eV, or more than its own size.", "HSE06, a screened hybrid": {"k_mesh": "2×2×2, shifted off Γ", "spin": "It was run without spin.", "outcome": "It gives no free carriers.", "undoped_gap_eV": 1.497, "gap_change_eV": 0.083, "conduction_edge": {"shift_eV": 0.017, "weight_kept_percent": 96, "on_the_dopant_percent": 0.2, "split_between": [{"shift_eV": -0.062, "weight_percent": 32}, {"shift_eV": 0.036, "weight_percent": 55}]}, "valence_edge": {"shift_eV": -0.066, "weight_kept_percent": 90, "on_the_dopant_percent": 1.2, "split_between": [{"shift_eV": -0.066, "weight_percent": 90}, {"shift_eV": 1.166, "weight_percent": 8}]}, "gap_between_the_cell's_filled_and_empty_bands_at_the_k_points_run_eV": 1.068, "next_valleys": [{"band": "conduction", "at": "0.25 of the way from K to H", "from_the_edge_when_undoped_eV": 0.256, "change_eV": -0.026}, {"band": "valence", "at": "K", "from_the_edge_when_undoped_eV": 0.19, "change_eV": -0.117}], "valence_band_at_the_level_that_one_hole_for_each_dopant_would_reach": {"slope_over_the_undoped_band's": 0.79, "at_each_pair_of_k_points": [0.87, 0.78, 0.78, 0.77], "with_only_the_seven_nearest_put_down_to_the_array": 0.74, "with_the_array's_own_slowing": 0.72, "weight_kept_percent": 76, "on_the_dopant_percent": 1.2, "mostly_in_its_shell": "p", "on_the_replaced_atom_when_undoped_percent": 0.5}, "impurity_bands_in_the_gap": [{"mean_eV": 1.09, "range_eV": [1.07, 1.23], "filled_percent": 0, "on_the_dopant_percent": 27, "on_its_neighbours_percent": 24, "can_hold_electrons": 2}], "dopant's_own_levels": [{"shell": "p", "lies": "in the gap", "mean_eV": 1.09, "range_eV": [1.07, 1.16], "filled_percent": 0, "on_the_dopant_percent": 27}], "energies_looked_at_eV": [-1.1, 2.9], "notes": ["The cell's own gap is narrower than that between these edges, since other states lie between them."]}, "r²SCAN, a meta-GGA": {"k_mesh": "5×5×5, through Γ", "spin": "It was run without spin.", "outcome": "It gives no free carriers.", "undoped_gap_eV": 1.136, "gap_change_eV": 0.087, "conduction_edge": {"shift_eV": 0.017, "weight_kept_percent": 96, "on_the_dopant_percent": 0.1, "split_between": [{"shift_eV": -0.061, "weight_percent": 30}, {"shift_eV": 0.038, "weight_percent": 60}]}, "valence_edge": {"shift_eV": -0.07, "weight_kept_percent": 87, "on_the_dopant_percent": 1.8, "split_between": [{"shift_eV": -0.07, "weight_percent": 87}, {"shift_eV": 0.783, "weight_percent": 12}]}, "gap_between_the_cell's_filled_and_empty_bands_at_the_k_points_run_eV": 0.66, "next_valleys": [{"band": "conduction", "at": "0.25 of the way from K to H", "from_the_edge_when_undoped_eV": 0.255, "change_eV": -0.024}, {"band": "valence", "at": "K", "from_the_edge_when_undoped_eV": 0.225, "change_eV": -0.129}], "valence_band_at_the_level_that_one_hole_for_each_dopant_would_reach": {"slope_over_the_undoped_band's": 0.77, "at_each_pair_of_k_points": [0.83, 0.77, 0.76, 0.75], "with_only_the_seven_nearest_put_down_to_the_array": 0.72, "with_the_array's_own_slowing": 0.7, "weight_kept_percent": 74, "on_the_dopant_percent": 1.5, "mostly_in_its_shell": "p", "on_the_replaced_atom_when_undoped_percent": 0.5}, "impurity_bands_in_the_gap": [{"mean_eV": 0.72, "range_eV": [0.66, 0.85], "filled_percent": 0, "on_the_dopant_percent": 26, "on_its_neighbours_percent": 24, "can_hold_electrons": 2}], "energies_looked_at_eV": [-1.2, 2.4], "notes": ["The cell's own gap is narrower than that between these edges, since other states lie between them."]}, "TASK, a meta-GGA made for band gaps": {"k_mesh": "5×5×5, through Γ", "spin": "It was run without spin.", "outcome": "It gives no free carriers.", "undoped_gap_eV": 1.395, "gap_change_eV": 0.082, "conduction_edge": {"shift_eV": 0.013, "weight_kept_percent": 95, "on_the_dopant_percent": 0.1, "split_between": [{"shift_eV": -0.08, "weight_percent": 27}, {"shift_eV": 0.032, "weight_percent": 59}]}, "valence_edge": {"shift_eV": -0.07, "weight_kept_percent": 88, "on_the_dopant_percent": 1.6, "split_between": [{"shift_eV": -0.07, "weight_percent": 88}, {"shift_eV": 0.917, "weight_percent": 10}]}, "gap_between_the_cell's_filled_and_empty_bands_at_the_k_points_run_eV": 0.806, "next_valleys": [{"band": "conduction", "at": "0.25 of the way from K to H", "from_the_edge_when_undoped_eV": 0.096, "change_eV": -0.018}, {"band": "valence", "at": "K", "from_the_edge_when_undoped_eV": 0.222, "change_eV": -0.131}], "valence_band_at_the_level_that_one_hole_for_each_dopant_would_reach": {"slope_over_the_undoped_band's": 0.76, "at_each_pair_of_k_points": [0.83, 0.75, 0.75, 0.75], "with_only_the_seven_nearest_put_down_to_the_array": 0.71, "with_the_array's_own_slowing": 0.69, "weight_kept_percent": 72, "on_the_dopant_percent": 1.4, "mostly_in_its_shell": "p", "on_the_replaced_atom_when_undoped_percent": 0.5}, "impurity_bands_in_the_gap": [{"mean_eV": 0.86, "range_eV": [0.81, 0.99], "filled_percent": 0, "on_the_dopant_percent": 27, "on_its_neighbours_percent": 26, "can_hold_electrons": 2}], "dopant's_own_levels": [{"shell": "p", "lies": "in the gap", "mean_eV": 0.86, "range_eV": [0.81, 0.99], "filled_percent": 0, "on_the_dopant_percent": 27}], "energies_looked_at_eV": [-1.1, 2.7], "notes": ["The cell's own gap is narrower than that between these edges, since other states lie between them."]}, "LAK, a meta-GGA made for gaps and bonding": {"k_mesh": "5×5×5, through Γ", "spin": "It was run without spin.", "outcome": "It gives no free carriers.", "undoped_gap_eV": 1.201, "gap_change_eV": 0.091, "conduction_edge": {"shift_eV": 0.016, "weight_kept_percent": 96, "on_the_dopant_percent": 0.1, "split_between": [{"shift_eV": -0.06, "weight_percent": 30}, {"shift_eV": 0.039, "weight_percent": 60}]}, "valence_edge": {"shift_eV": -0.074, "weight_kept_percent": 86, "on_the_dopant_percent": 1.9, "split_between": [{"shift_eV": -0.074, "weight_percent": 86}, {"shift_eV": 0.813, "weight_percent": 12}]}, "gap_between_the_cell's_filled_and_empty_bands_at_the_k_points_run_eV": 0.7, "next_valleys": [{"band": "conduction", "at": "0.25 of the way from K to H", "from_the_edge_when_undoped_eV": 0.262, "change_eV": -0.024}, {"band": "valence", "at": "K", "from_the_edge_when_undoped_eV": 0.222, "change_eV": -0.131}], "valence_band_at_the_level_that_one_hole_for_each_dopant_would_reach": {"slope_over_the_undoped_band's": 0.78, "at_each_pair_of_k_points": [0.85, 0.78, 0.77, 0.76], "with_only_the_seven_nearest_put_down_to_the_array": 0.73, "with_the_array's_own_slowing": 0.71, "weight_kept_percent": 76, "on_the_dopant_percent": 1.4, "mostly_in_its_shell": "p", "on_the_replaced_atom_when_undoped_percent": 0.5}, "impurity_bands_in_the_gap": [{"mean_eV": 0.76, "range_eV": [0.7, 0.89], "filled_percent": 0, "on_the_dopant_percent": 26, "on_its_neighbours_percent": 24, "can_hold_electrons": 2}], "dopant's_own_levels": [{"shell": "p", "lies": "in the gap", "mean_eV": 0.76, "range_eV": [0.7, 0.89], "filled_percent": 0, "on_the_dopant_percent": 27}], "energies_looked_at_eV": [-1.2, 2.5], "notes": ["The cell's own gap is narrower than that between these edges, since other states lie between them."]}, "agreement": "The methods agree on the number of free carriers. At the undoped lattice the gap widens in HSE06, r²SCAN, TASK and LAK."}, "run_times": ["PBEsol relaxation of a doped cell in VASP, 6 runs (72 atoms): 495 to 1,506 s each on 8 vCPUs (AMD EPYC).", "r²SCAN+rVV10 relaxation of a doped cell in VASP, 2 runs (72 atoms): 1,808 to 2,254 s each on 32 vCPUs (AMD EPYC).", "r²SCAN bands of the doped cell in VASP (72 atoms): 1,078 s on 32 vCPUs (AMD EPYC).", "r²SCAN+rVV10 stress of the doped cell in VASP (72 atoms): 2,267 s on 32 vCPUs (AMD EPYC).", "r²SCAN+rVV10 stress of the undoped cell in VASP (72 atoms): 1,386 s on 32 vCPUs (AMD EPYC).", "r²SCAN bands of the undoped cell in VASP (72 atoms): 1,111 s on 32 vCPUs (Intel Xeon).", "TASK bands of the doped cell in VASP (72 atoms): 880 s on 32 vCPUs (AMD EPYC).", "TASK bands of the undoped cell in VASP (72 atoms): 969 s on 32 vCPUs (AMD EPYC).", "LAK bands of the doped cell in VASP (72 atoms): 2,002 s on 32 vCPUs (AMD EPYC).", "LAK bands of the undoped cell in VASP (72 atoms): 1,109 s on 32 vCPUs (AMD EPYC).", "HSE06 bands of the doped cell in VASP (72 atoms): 8,494 s on 32 vCPUs (Intel Xeon).", "HSE06 bands of the undoped cell in VASP (72 atoms): 11,170 s on 32 vCPUs (AMD EPYC)."]}